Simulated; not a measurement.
{"property": "capture of carriers at a defect's level", "host": "α-quartz SiO₂", "formula": "SiO2", "space_group": "P3_221", "defect": "Al on a site of Si next to a vacancy of O", "symbol": "Al_Si–v_O", "level": "(0/-1)", "series": ["Capture at the levels of Al_Si–v_O in α-quartz SiO₂", "Capture at the (0/-1) level of Al_Si in α-quartz SiO₂, alone and with a neighbouring defect", "Capture at the (0/-1) level of v_O in α-quartz SiO₂, alone and with a neighbouring defect"], "method": "Every value is calculated by DFT, and not measured, in our plane-wave PAW DFT code. Each is under its method's name: the screened hybrid HSE06; DD-r²SCAN, which is r²SCAN with a share of 1/ε∞ = 0.417 of unscreened exact exchange; the middle-range hybrid HISS; or plain r²SCAN, whose gap is too narrow. The cell has 144 sites, on r²SCAN's lattice, with one mean-value k-point and smooth cutoffs centred on 510 eV (HSE06 and HISS) and 540 eV (DD-r²SCAN and r²SCAN). Each charge's start came from a search of many sites, shapes and spins in r²SCAN and HSE06, on an earlier build. HSE06 relaxed those starts. To find two states that a downhill path joins, one charge's structure is then given the other charge and relaxed. Each method relaxed both states at those spins, and followed each along the line through the minima, with closed shells kept unpolarised. Lower electronic states were searched for at both minima's structures, and not at the other points. The points take a looser SCF tolerance than the default, which moved a test's energy by under 0.2 meV. Where the carrier leaves its orbital on the defect, the difference of the two curves is extended as a straight line. Levels have Kumagai and Oba's correction (Phys. Rev. B 89, 195205), and count from that method's own band edges. The ions beyond the cell are added, as a second vibration that a point charge displaces, to the relaxation energies, Huang–Rhys factors, light, barriers and cross-sections. Cross-sections follow Alkauskas, Yan and Van de Walle (Phys. Rev. B 90, 075202), on each method's anharmonic curves. All take HSE06's electron–phonon coupling with the bands within 26 meV of the edge, uncorrected for the cell's charge, and a point charge's Sommerfeld factor at HSE06's harmonic mean mass. That analysis is by our own code. There is no spin–orbit coupling, dispersion term, vibrational entropy or narrowing of the gap by vibrations.", "lab_check": {"result": "This kind missed most of the marks that were set before it was compared with measurements. Only its levels passed. The figures are HSE06's, mostly for Si, Ge and GaN, and no gate oxide or silicon nitride was checked.", "levels": "Passed in HSE06 and DD-r²SCAN, and missed in the other two. 55 of 57 were found, and missed by 0.13 eV on average (10% of the gap), and by up to 0.67. DD-r²SCAN's missed by 0.13, HISS's by 0.18 and r²SCAN's by 0.28. Differences within a host missed by 0.14 eV, which is 90% of their mean size, though those over 0.2 eV had the right sign in 93% of pairs. The only three in oxides (Ga₂O₃ and ZnO) were all about 0.4 eV too shallow (34 to 71% of their depth). HSE06's gaps of GaN and AlN are 8% too narrow, and the other hybrids' 5 to 16% too wide. Oxides' gaps may be further off.", "relaxation_energies": "Missed. 20 were too large by 0.17 eV on average (53% of the measured mean), as an offset and not a factor, and the other hybrids' were larger still. In GaN about 0.07 eV of that comes from how the measured ones are defined. Changes within a host were good to 28%, and those over 0.1 eV had the right sign in 96% of pairs. Ten phonon energies were 37% too low, largely as they leave out the ions beyond the cell.", "light": "Missed. All 16 energies were too low, by 0.45 eV on average (17%; DD-r²SCAN's missed by 12% and HISS's by 11%) and by up to 1.3 in ZnO, though changes over 0.2 eV within a host all had the right sign. Ten widths in GaN were within 11% on average, but their order was unreliable.", "cross_sections": "Missed badly. 30 of 44 got a value. The 16 that release under three times their relaxation energy were off by a median factor of 10, and by up to 10⁵. The other 14 were off by a median factor of about 6,000, and by up to 10¹⁰ or more, nearly all too low, as were all 7 at attractive centres.", "barriers": "Missed. The cross-sections' own had a value for only 11, which missed by 0.02 eV on average, or as much as their size. Of the 16 classical barriers on the curves, 8 were under 0.1 eV, and the rest were 0.12 to 2.3 eV. So a high barrier or a small cross-section here doesn't show that the real capture is slow."}, "known_error": "A random sample, of 69 levels of 25 defects, was repeated in HSE06 in a cell about twice as large, at one k-point. In gaps over 2 eV the levels moved by 0.3% of the gap on average, the relaxation energies by 1.5% of their mean and the barriers by 5% of theirs. In narrower gaps those were 1.3%, 7% and 27%, the last mostly in a few cases. Cross-sections typically moved under twofold, but at worst by over 10⁵ (in Ge). By the later, fuller set of those repeats, about one in nine distances between the minima, and one in seven Huang–Rhys factors, moved by 10% or more. Searching 26 crossings in all coordinates changed their barriers by about 20% of their mean, and lowered 5 by over 0.1 eV. In a small cell, VASP's HSE06 repeated 172 sums of the two relaxation energies to 0.3% of their mean in the wider gaps, and to 0.5% in the narrower. In one more it ended in another electronic state, and was 55% higher. A barrier that rests on an extended curve is rough. Searching 61 defects again, with three times the random moves, found a lower state at 7 of their 183 stable charges (4%).", "definitions": "Q is the mass-weighted distance along the straight line from the higher charge's minimum (x = 0) to the lower's (x = 1). A charge's relaxation energy is its energy at the other's structure above its own minimum. Its phonon energy is from the cell's curvature along Q about that minimum, and its Huang–Rhys factor counts the phonons in its relaxation. A barrier on the curves is the least classical energy at which the two states meet, with the carrier at its band's edge. Tunnelling or a crossing off the line can make a real activation energy far lower, and a repulsive centre's field adds to it. Marcus's is (released − λ)²/4λ, for the mean relaxation energy λ, where the two are within twofold. A capture is inverted if it releases more than the final charge's relaxation energy. Light's energies are vertical ones, between the level and that band's edge. They're given where they lie in the gap and both charges keep the carrier on the defect, and don't show that it glows. A width is at half height, for a Gaussian. It takes one vibration along the line for all those in the cell, and so is narrower than they would give wherever soft and stiff ones both take part. A cross-section is for direct capture by many phonons alone, into one final structure, and is the coefficient over √(3kT/m), with the density-of-states mass. It leaves out capture through excited or hydrogen-like states, other vibrations, Auger capture and light, so a real one can be far larger. The carrier is taken to be in its band, though many oxides trap holes by themselves. A host's atom between the sites, with an empty site beside it, has sometimes just swung aside by about 1 Å, with its bonds whole. A small v is a vacancy.", "notes_with_values_in_HSE06_unless_they_name_another_method": ["Some of these results are doubtful; see the notes after them."], "band_gap_eV": {"HSE06": 7.82, "DD-r²SCAN": 10.58, "HISS": 8.97, "r²SCAN": 6.61}, "level_above_valence_band_eV": {"HSE06": 3.57, "DD-r²SCAN": 5.45, "HISS": 4.35, "r²SCAN": 2.81}, "distance_between_the_minima_u½Å": {"HSE06": 2.81, "DD-r²SCAN": 3.03, "HISS": 2.87, "r²SCAN": 2.84}, "longest_move_of_an_atom_Å": {"HSE06": 0.37, "DD-r²SCAN": 0.41, "HISS": 0.38, "r²SCAN": 0.39}, "part_of_each_relaxation_energy_from_ions_beyond_the_cell_eV": 0.33, "states": [{"charge": 0, "net_spin_μB": 1, "structure_in_HSE06": "One Al lies on a 4-fold site of Si, with 3 O at 1.67 to 1.69 Å. A 2-fold site of O is empty, 1.70 Å from the Al.", "relaxation_energy_eV": {"HSE06": 1.73, "DD-r²SCAN": 1.95, "HISS": 1.91, "r²SCAN": 1.62}, "phonon_energy_meV": {"HSE06": 35, "DD-r²SCAN": 34, "HISS": 36, "r²SCAN": 34}, "Huang_Rhys_factor": {"HSE06": 43.0, "DD-r²SCAN": 50.0, "HISS": 47.0, "r²SCAN": 41.0}}, {"charge": -1, "net_spin_μB": 0, "structure_in_HSE06": "One Al lies 0.31 Å from a 4-fold site of Si, with 3 O at 1.72 to 1.74 Å and 1 Si at 2.52 Å. A 2-fold site of O is empty, 1.33 Å from the Al.", "relaxation_energy_eV": {"HSE06": 2.17, "DD-r²SCAN": 2.33, "HISS": 2.29, "r²SCAN": 2.11}, "phonon_energy_meV": {"HSE06": 53, "DD-r²SCAN": 52, "HISS": 53, "r²SCAN": 52}, "Huang_Rhys_factor": {"HSE06": 37.0, "DD-r²SCAN": 41.0, "HISS": 39.0, "r²SCAN": 37.0}}], "electron_capture": {"reaction": "Al_Si–v_O(0) + e⁻ → Al_Si–v_O(-1)", "centre": "neutral", "energy_released_eV": {"HSE06": 4.25, "DD-r²SCAN": 5.13, "HISS": 4.63, "r²SCAN": 3.8}, "Marcus's_barrier_eV": {"HSE06": 0.68, "DD-r²SCAN": 1.04, "HISS": 0.76, "r²SCAN": 0.51}, "emitted_light_eV": {"HSE06": 2.08, "DD-r²SCAN": 2.8, "HISS": 2.33, "r²SCAN": 1.7}, "its_width_at_0_K_eV": {"HSE06": 0.79, "DD-r²SCAN": 0.79, "HISS": 0.81, "r²SCAN": 0.77}, "absorbed_light_that_frees_the_carrier_eV": {"HSE06": 5.98, "DD-r²SCAN": 7.08, "HISS": 6.53, "r²SCAN": 5.42}, "direct_multiphonon_cross_section_at_300_K_cm²": {"HSE06": 1e-18, "DD-r²SCAN": 4.8e-22, "HISS": 1.3e-19, "r²SCAN": 3.1e-17}, "its_range_among_the_hybrids_in_decades": 3.3, "in_HSE06": {"coupling_eV_per_u½Å": 0.1, "coupling_taken_at": "Al_Si–v_O(-1)", "Sommerfeld_factor_at_300_K": 1.0, "coefficient_at_300_K_cm³_per_s": 1.7e-11, "cross_section_cm²": {"150 K": 1.6e-19, "450 K": 6.2e-18}, "its_activation_energy_near_300_K_eV": 0.1}}, "hole_capture": {"reaction": "Al_Si–v_O(-1) + h⁺ → Al_Si–v_O(0)", "centre": "attractive", "energy_released_eV": {"HSE06": 3.57, "DD-r²SCAN": 5.45, "HISS": 4.35, "r²SCAN": 2.81}, "barrier_rests_on_an_extended_curve_in": "HISS", "barrier_on_the_curves_eV": {"DD-r²SCAN": "not found, as too few points count"}, "Marcus's_barrier_eV": {"HSE06": 0.34, "DD-r²SCAN": 1.28, "HISS": 0.6, "r²SCAN": 0.12}, "emitted_light_eV": {"HSE06": 1.84, "DD-r²SCAN": 3.5, "HISS": 2.44, "r²SCAN": 1.19}, "its_width_at_0_K_eV": {"HSE06": 0.7, "DD-r²SCAN": 0.75, "HISS": 0.75, "r²SCAN": 0.65}, "absorbed_light_that_frees_the_carrier_eV": {"HSE06": 5.74, "DD-r²SCAN": 7.78, "HISS": 6.64, "r²SCAN": 4.91}, "doubts_on_the_cross_section": "With the coupling at Al_Si–v_O(-1) instead, HSE06 gives 1.4e-19 cm². An attractive centre often captures much faster through its hydrogen-like states.", "direct_multiphonon_cross_section_at_300_K_cm²": {"HSE06": 1.6e-18, "HISS": 4.5e-21, "r²SCAN": 6.8e-16}, "its_range_among_the_hybrids_in_decades": 2.6, "in_HSE06": {"coupling_eV_per_u½Å": 0.016, "coupling_taken_at": "Al_Si–v_O(0)", "Sommerfeld_factor_at_300_K": 63.0, "coefficient_at_300_K_cm³_per_s": 9e-12, "cross_section_cm²": {"150 K": 1.6e-18, "450 K": 2.8e-18}, "its_activation_energy_near_300_K_eV": 0.02}}, "agreement_between_methods": {"the_level_lies": {"in the gap's lower half": "HSE06, HISS and r²SCAN", "in the gap's upper half": "DD-r²SCAN"}, "the_lower_barrier_on_the_curves_is": {"the electron's": "HSE06, HISS and r²SCAN"}, "the_electron's_capture_is": {"inverted": "HSE06, DD-r²SCAN, HISS and r²SCAN"}, "the_hole's_capture_is": {"inverted": "HSE06, DD-r²SCAN, HISS and r²SCAN"}, "range_of_λ_among_the_hybrids_as_percent_of_its_mean": 9}, "atoms_in_HSE06": {"orbital_that_takes_the_carrier": "By Löwdin's projections at x = 0.5 and one k-point, which can make like atoms differ, it has 45% on Si1 (mostly p), 21% on Al1 (mostly p), 7% on O4 (mostly p) and 6% on O6 (mostly p), and 0% on the half of the atoms that is furthest from the defect.", "bonds_and_near_distances_that_change_most_Å_from_0_to_-1": ["Si1–Al1 3.104 → 2.518", "Si1–O4 1.601 → 1.662", "O3–Al1 1.688 → 1.742", "O1–Al1 1.671 → 1.725", "O2–Al1 1.683 → 1.737", "O5–Si1 1.606 → 1.659"], "shortest_distances_between_a_vacancy's_neighbours_Å": ["Si–Al 3.10 → 2.52 (3.06 in the perfect crystal)"], "columns": "atom | place at x = 0, in Å from the defect's middle | move to x = 1, in Å | moments at x = 0 and 1, in μB | Bader charges likewise", "nearest_atoms": ["Al1 | 0.00 0.58 0.62 | 0.03 -0.29 -0.24 | 0.17 0.00 | 2.53 2.49", "Si1 | 0.96 -1.73 -1.21 | -0.12 0.17 0.10 | 0.52 0.00 | 2.55 1.83", "O1 | -0.56 1.78 -0.39 | -0.03 -0.05 0.05 | 0.02 0.00 | -1.69 -1.69", "O2 | 1.62 0.65 1.08 | -0.06 0.07 0.03 | 0.03 0.00 | -1.68 -1.68", "O3 | -1.08 -0.09 1.73 | 0.02 -0.06 -0.07 | 0.02 0.00 | -1.68 -1.68", "O4 | 1.84 -1.03 -2.35 | -0.03 -0.04 -0.02 | 0.07 0.00 | -1.67 -1.68", "O5 | -0.01 -2.82 -1.88 | -0.04 0.06 0.04 | 0.05 0.00 | -1.68 -1.68", "O6 | 1.88 -2.36 -0.06 | 0.01 0.00 -0.05 | 0.06 0.00 | -1.67 -1.69"]}, "curves_in_HSE06": {"columns": "x | Q in u½Å | the cell's energy in eV above its own minimum, of Al_Si–v_O(0) | of Al_Si–v_O(-1). Brackets mark a point that the curve leaves out, as one charge's electrons are changing their state there or before it, and a dash one that wasn't obtained.", "points": ["-1.58 | -4.44 | 2.598 | (7.254)", "-1.15 | -3.25 | 1.400 | 5.834", "-0.74 | -2.08 | 0.588 | 4.372", "-0.34 | -0.94 | 0.125 | 2.933", "0.00 | 0.00 | 0.000 | 1.835", "0.25 | 0.70 | 0.075 | 1.124", "0.50 | 1.41 | 0.317 | 0.546", "0.75 | 2.11 | 0.750 | 0.150", "1.00 | 2.81 | 1.399 | 0.000", "1.25 | 3.51 | 2.272 | 0.178", "1.45 | 4.07 | 3.145 | 0.630", "1.65 | 4.63 | (4.177) | 1.434", "1.84 | 5.17 | – | 2.643"]}, "host_crystal": {"primitive_cell_Å": ["4.9192 0.0000 0.0000", "-2.4596 4.2602 0.0000", "0.0000 0.0000 5.4160"], "supercell_matrix": [[-2, 1, 0], [-2, -3, 0], [2, 1, 2]], "nearest_image_Å": 13, "means_over_directions_in_r²SCAN": {"optical_permittivity": 2.4, "static_permittivity": 4.5, "mean_longitudinal_optical_phonon_meV": 124}, "masses_of_one_band_and_valley_in_HSE06": {"electron": {"density_of_states": 0.49, "harmonic_mean": 0.49}, "hole": {"density_of_states": 4.2, "harmonic_mean": 3.0}}}, "notes_on_the_results": {"notes_with_values_in_HSE06_unless_they_name_another_method": ["Al_Si–v_O(0) is never the lowest charge (a negative U), by at least 0.32 eV: +1 and -1 are equal at 3.89 eV from the valence band's edge.", "A level that involves a strongly relaxed state can depend on the cell. "]}, "run_times": ["HSE06 relaxation and search for lower electronic states in our DFT code, 3 runs (143 atoms): 22 to 29 s each on one H100.", "HSE06 in our DFT code: both charges' relaxations, the points of both curves, and the searches for lower electronic states (143 atoms): 112 s on one H100.", "HSE06 relaxation of the perfect supercell, and band edges in the primitive cell, in our DFT code (144 atoms): 15 s on one H200.", "HSE06 electron–phonon couplings with the band edges in our DFT code (143 atoms): 131 s on one H100.", "DD-r²SCAN in our DFT code: both charges' relaxations, the points of both curves, and the searches for lower electronic states (143 atoms): 184 s on one H100.", "DD-r²SCAN relaxation of the perfect supercell, and band edges in the primitive cell, in our DFT code (144 atoms): 14 s on one H200.", "HISS in our DFT code: both charges' relaxations, the points of both curves, and the searches for lower electronic states (143 atoms): 154 s on one H100.", "HISS relaxation of the perfect supercell, and band edges in the primitive cell, in our DFT code (144 atoms): 24 s on one H200.", "r²SCAN in our DFT code: both charges' relaxations, the points of both curves, and the searches for lower electronic states (143 atoms): 566 s on 32 vCPUs (AMD EPYC 9755).", "r²SCAN relaxation of the perfect supercell, and band edges in the primitive cell, in our DFT code (144 atoms): 10 s on 32 vCPUs (AMD EPYC)."]}